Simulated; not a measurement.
{"formula": "Zr2NbPt", "space_group": "P4/mmm", "property": "electric field gradients and quadrupole couplings", "method": {"name": "r²SCAN", "program": "dft", "known_error": "These runs use's own PAW data, which differ from the ground state's."}, "notes": ["The gradients are for atoms at rest. Vzz is the tensor's principal value of largest size. A coupling is the size of eQVzz/h, for the isotope's tabulated quadrupole moment Q (Stone, IAEA, INDC(NDS)-0833, 2021).", "Spin–orbit coupling is left out, which can move the gradients at and beside Pt. In our tests it moved some heavy elements' by next to nothing, and Bi's in Bi₂Se₃ by over half.", "We haven't compared a gradient at Pt with measurement, so the known error doesn't cover it."], "caution": "Some of these results are doubtful; see the notes after them.", "values": {"sites": {"Zr": {"Vzz_1e21_V_per_m2": 3.07, "asymmetry": 0.0, "isotope": "91Zr", "quadrupole_coupling_size_MHz": 13.1, "highest_NQR_line_MHz": 3.92}, "Nb": {"Vzz_1e21_V_per_m2": 8.5, "asymmetry": 0.0, "isotope": "93Nb", "quadrupole_coupling_size_MHz": 65.8, "highest_NQR_line_MHz": 11.0}, "Pt": {"Vzz_1e21_V_per_m2": -29.9, "asymmetry": 0.0, "Vzz_axis": "along c"}}}, "structure": {"cell": {"a": 3.389, "c": 6.705}, "sites": [["Zr", "2g", 0, 0, 0.255], ["Nb", "1c", 0.5, 0.5, 0], ["Pt", "1d", 0.5, 0.5, 0.5]], "relaxed_in": "r²SCAN", "starting_structure": "a calculated one from the Alexandria database"}, "ground_state": {"method": "r²SCAN", "program": "dft", "energy_above_hull_meV_per_atom": 64, "magnetic_order": "none"}, "notes_on_the_results": {"notes": ["By Löwdin's projections in the DFT code, Pt's d orbitals hold 8.94 electrons, and dxy + dx²−y² − (dxz + dyz)/2 − dz² is +0.06, with z along the axis of Vzz. These counts move charge from anions to cations, so they compare only between sites with like neighbours, and to about 0.03 electron. A positive imbalance makes Vzz more positive, but uneven p orbitals, which aren't counted, often outweigh it.", "The gradient at Pt is what is left of large parts that cancel.", "At Zr and Nb, a coarser mesh of k-points may change the gradient by up to a quarter, or by 0.04 × 10²¹ V/m² where it is small."]}, "run_times": {"this_property": ["r²SCAN single point with electric field gradients (4 atoms, 12,696 k-points): 45 s on 4 vCPUs (Intel Xeon).", "r²SCAN single point with electric field gradients on a coarser k-mesh as a check (4 atoms, 5,202 k-points): 63 s on 4 vCPUs (Intel Xeon).", "r²SCAN single point (4 atoms, 2,700 k-points): 19 s on 4 vCPUs (AMD EPYC).", "Together these used 8.5 vCPU-minutes."]}}